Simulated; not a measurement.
{"formula": "Cu2TcBr6", "space_group": "R-3", "property": "refractive index and optical absorption", "method": {"name": "r²SCAN+rVV10 by independent particles, moved to HSE06's gap, without excitons, local fields, phonons or spin–orbit coupling", "program": "dft", "known_error": "We have no test on magnets, and in our tests on 54 other crystals with direct gaps over 1.2 eV, it missed the refractive index measured below the gap by 3% on average."}, "notes": ["The onsets share the error of HSE06's gap. In our one test on a magnet of a 4d or 5d metal HSE06's gap was about 2 eV wider than the measured one, and in 44 magnetic insulators of 3d metals it missed by 0.7 eV on average.", "The remaining notes are on the crystal's structure and ground state.", "Without a U, the gap in r²SCAN+rVV10 of a compound with moments on an open d shell can be several times too narrow.", "r²SCAN+rVV10 can choose the wrong magnetic order, or give one to a crystal that really has none."], "caution": "Some of these results are doubtful; see the notes after them.", "values": {"refractive_index_at_long_wavelengths": 2.62, "electronic_permittivity": 6.86, "refractive_index_at_589_nm": 2.78, "refractive_index_at_589_nm_by_polarisation": {"across c": 2.9, "along c": 2.67}, "birefringence_at_long_wavelengths": 0.373, "birefringence_at_589_nm": 0.968, "abbe_number": null, "onset_of_direct_absorption_at_1_per_μm_eV": 1.71, "onset_above_band_gap_eV": 0.07, "onset_of_direct_absorption_at_10_per_μm_eV": 1.81, "direct_absorption_at_589_nm_per_μm": 43, "efficiency_of_an_ideal_solar_cell_0.5_μm_thick_by_direct_absorption_percent": 27.3}, "structure": {"cell": {"a": 6.541, "c": 18.282}, "sites": [["Cu", "6c", 0, 0, 0.2599], ["Tc", "3a", 0, 0, 0], ["Br", "18f", 0.0191, 0.322, 0.0812]], "relaxed_in": "r²SCAN+rVV10", "starting_structure": "a calculated one, made by putting other elements into a structure from the Materials Project or the Crystallography Open Database and relaxing it with the learned potential PET-OMat"}, "ground_state": {"method": "r²SCAN+rVV10", "program": "dft", "energy_above_hull_meV_per_atom": 0, "magnetic_order": "antiferromagnetic"}, "notes_on_the_results": {"notes": ["Every transition is moved up by 0.94 eV, which makes the least direct gap 1.70 eV, as in HSE06. The band gap in HSE06 is 1.63 eV, and without phonons nothing is absorbed between the two.", "The transition across r²SCAN+rVV10's least direct gap is weak: its Kane energy 2|p|²/m is 0.22 eV, as a mean over polarisations (0.32 across c and 0.02 along c). That is summed over the 3 transitions within about 0.03 eV of the lowest. The first transition at that point whose mean Kane energy is 1 eV or more lies 1.82 eV higher.", "Some polarisation reaches 1 per μm at 1.70 eV, and at 1.80 eV all of them do, a spread of 0.10 eV. By axis, it is first reached at 1.70 eV across c and 1.76 eV along c.", "Up to 9 eV, the mean ε₂, smoothed by 0.1 eV, has 6 peaks, of which the lowest in energy and the most prominent are 10 at 2.0 eV, 4.4 at 2.9 eV, 5.3 at 3.5 eV and 4.2 at 7.3 eV.", "Light of 589 nm lies above the direct gap, so the index there is the real part of a complex one, which we haven't tested and which can change fast with the wavelength. The mean index doesn't rise from 656 nm to 486, where it is 3.87 and 2.14, so it has no Abbe number.", "Sunlight (AM1.5G) offers 24.5 mA/cm² above the band gap of 1.63 eV, of which a film 500 nm thick on a mirror, with no reflection at its front, absorbs 22.2 by direct transitions. With only the radiative loss of a perfect absorber with that gap, a film's efficiency would be 27.3%. That is as uncertain as the absorption near the edge.", "The shift exceeds the gap that it corrects, so the strength of the absorption near the edge is uncertain. Where that absorption is strong, the index is uncertain too, even at long wavelengths. In a magnet one shift for all transitions is crude, and those within an ion's own shell, which colour many such crystals, are missing. Its magnetic order, with its orbitals, has less symmetry than the given structure, and so adds to any difference between polarisations. Domains, or warmth, would average that part out. Local fields would lower the index and the absorption most for light polarised perpendicular to its layers. In our tests on four layered semiconductors, that index less the one within the layers was 0.2 to 0.6 too high, so a large birefringence may be half the real one, and a small one many times too small or of the wrong sign.", "The order of its spins splits polarisations that the given structure makes alike, so the spread of the onsets is unsure, and the birefringence may owe something to that order.", "The remaining notes are on the crystal's structure and ground state.", "A non-collinear magnetic order, of which none was calculated, is likely to be lower.", "In its magnetic order, a distortion strains the crystal by up to 0.2% and shifts atoms by up to 0.01 Å, which is averaged out in the structure that is given."]}, "run_times": {"this_property": ["HSE06 single point with band energies (18 atoms, 18 k-points, bands at 7 k-points, spin-polarised): 2.8 min on 16 vCPUs (Intel Xeon).", "r²SCAN+rVV10 single point with independent-particle optics (18 atoms, 100 k-points, 188 bands, k·p interpolation between the k-points, spin-polarised): 73 s on 16 vCPUs (AMD EPYC).", "r²SCAN+rVV10 single point with independent-particle optics (18 atoms, 100 k-points, 1 k-point for the optics, 37 empty bands, spin-polarised): 38 s on 16 vCPUs (AMD EPYC).", "Together these used 75 vCPU-minutes."]}}